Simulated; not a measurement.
{"formula": "Ag2CuRhO4", "space_group": "P2/m", "property": "magnetic moments under pressure", "method": {"name": "r²SCAN, from cells of slightly less and more volume with the shape and atoms relaxed, at 0 K", "program": "dft", "known_error": "In our tests of r²SCAN on three strongly magnetic metals, the net moment's fall with pressure was within 12% of the measured one in two of them, but three times too small in YFe₂, and in 29 crystals whose d ln m/d ln V was 1 or more, another meta-GGA found no magnetic order in half, and typically differed by a factor of two in the rest."}, "notes": ["The remaining notes are on the crystal's structure and ground state.", "Without a U, r²SCAN can turn an insulating oxide or halide with moments into a metal.", "r²SCAN can give a metal moments that are too large, or that the real one lacks, and can choose the wrong order."], "structure": {"cell": {"a": 5.222, "b": 3.026, "c": 6.447, "beta": 106.15}, "sites": [["Ag", "1a", 0, 0, 0], ["Ag", "1e", 0.5, 0.5, 0], ["Cu", "1f", 0, 0.5, 0.5], ["Rh", "1g", 0.5, 0, 0.5], ["O", "2m", 0.109, 0, 0.3366], ["O", "2n", 0.3858, 0.5, 0.6628]], "relaxed_in": "r²SCAN", "starting_structure": "a calculated one, made by putting other elements into a structure from the Materials Project or the Crystallography Open Database and relaxing it with the learned potential PET-OMat"}, "values": {"log_moment_slope_with_log_volume": 0.02, "hydrostatic_bulk_modulus_GPa": 149}, "ground_state": {"method": "r²SCAN", "program": "dft", "energy_above_hull_meV_per_atom": 0, "magnetic_order": "antiferromagnetic"}, "notes_on_the_results": {"notes": ["With 2% less and more volume (steps of 0.02 in ln V), and the shape and atoms relaxed, in the same magnetic order, the pressure changes by +3.12 and −2.85 GPa, which is a bulk modulus of 149 GPa. Each 1% of volume changes a by 0.43%, b by 0.43% and c by 0.15%, and the angles too.", "The integral of the spin density's size, which is 0.23 μB per atom, changes by −0.06% when squeezed and by +0.04% when stretched, so d ln m/d ln V is 0.02."]}, "run_times": {"this_property": ["r²SCAN relaxation in a fixed cell, 7 runs (16 atoms, 448 k-points, spin-polarised): from 22 s (1 step) to 60 s (4 steps) on 16 vCPUs (AMD EPYC), summing to 5.1 min."]}}